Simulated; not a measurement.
{"step": "Co(Me-amd)2* → Co(CH3NC(CH3)NCH2)(Me-amd)* + H*", "covered_by": "H*, 16 in the cell, or 10.2 a nm²", "abbreviations": {"Me-amd": "N,N'-dimethylacetamidinate, C4H9N2"}, "face": "CoSi(100)", "about": "Part of a network of reactions for the thermal atomic layer deposition of CoSi on itself. The slab was cut from the crystal at rev-vdW-DF2's lattice (a = 4.419 Å), and is 7.5 Å thick, with its lowest 50% of atoms held and Co and Si outermost. In rev-vdW-DF2 it had the lowest surface energy, by only 1 to 3%, of 29 endings of 6 low-index faces that aren't polar, each in its smallest cell, at chemical potentials midway between those of the film's equilibria with its two neighbouring solids. In rev-vdW-DF2's tests of this slab with Cl, CO and an adatom, a finer k-mesh than the energies' moved an energy of adsorption by up to 0.008 eV (0.5%), a wider cell (where the site was the same) by 0.005 eV (0.3%), and more held layers by 0.01 eV (0.7%), where the percentages are of those energies' mean size. The clean slab has no moment in rev-vdW-DF2, but r²SCAN+rVV10 has a magnetic state that is 20 meV an atom lower, which isn't used.", "method": "Plane-wave PAW DFT in our DFT code. rev-vdW-DF2 made the structures and vibrations, from starts that learned potentials proposed, and r²SCAN+rVV10, optB88-vdW and RPBE are single points on those structures. optB88-vdW is close kin to rev-vdW-DF2, so their agreement shows little. RPBE has no dispersion, so it binds large fragments too weakly, to the slab and to each other. A star marks what is adsorbed. Energies are electronic, with no zero-point energy unless they say so. PET-MAD ran with D3 dispersion. The slab is Co64Si64, with its lowest 64 atoms held, in a cell of 1.56 nm² by 25 Å, with a dipole correction. Its k-mesh is 2×2 shifted for structures and 2×2 shifted for energies, which are extrapolated from a Gaussian smearing of 0.2 eV. Each energy had a search for lower electronic states. rev-vdW-DF2's also tested for a magnet, and the other methods have spin only where it found one. In a bond or a structure the slab's atoms are marked (s) and the layer's (l), and z is from the slab's highest atom under the layer alone. Atoms count as bonded within 1.22 times the sum of their covalent radii plus 0.1 Å, and hollows of different stacking aren't told apart. Wavenumbers are with the slab held still, so by the reduced mass the stretch of a bond to one of its atoms is too low, by up to about half where that atom is much the lighter. The layer is held still too, so the stretch of a heavy atom's bond to one of its light atoms can be several times too low. The layer's copies are spectators, and whatever the equation names is added to them. Every structure has that same count, which stay whole on the slab but are arranged anew, and its energy is taken against the layer alone, as its own search arranged it, which needn't be the lowest way. What is added can squeeze the spectators into the rest of a small cell, which can cost more than on a wide face at this coverage. Only a metal atom that is added, bare or in a complex, may bond to spectators, and not if one of its ligands is their like. Any other bond to one counts as another species, and so as another step. Whether such a layer would form, or last at a process's temperature, isn't tested here. Each reactant and product is at its lowest found, in a cell of its own with the whole layer. But Co(Me-amd)2* was sought by landing the free molecule, so a lower form may lie behind a barrier. A path may pass through such a form, and the values still count from the given one.", "the_layer_alone_in_rev-vdW-DF2": {"copies_by_their_bonds": {"H to 1 Co": 8, "H to 1 Co and 1 Si": 8}}, "search": "The learned potential PET-MAD began 18 scans and 40 guesses with the bonds half made, tried tops in 64 further arrangements of the spectators, and refined the lowest. A further search put DFT's top on the clean face among the spectators. Another search began from a low pose of Co(Me-amd)2* that DFT had relaxed, and DFT also tried pulling that apart. DFT tried only the lowest few paths, and a lower one may exist. Moves between sites, of the spectators too, are taken to be faster than the step.", "known_errors": ["Against 15 barriers of small molecules on Ru, Rh, Ir and NiAl, derived from measurements (three are those of functionals that match molecular beams, one of them RPBE), the mean absolute error was 0.41 eV (46% of the mean size) in rev-vdW-DF2, 0.50 (55%) in r²SCAN+rVV10, 0.35 (39%) in optB88-vdW and 0.16 (18%) in RPBE. On average rev-vdW-DF2 put the 7 from the gas 0.56 eV (77%) too low, the 5 splittings on the surface 0.29 eV (31%) too low and the 3 recombinations 0.28 eV (22%) too high. In rev-vdW-DF2, 29 differences between them of over 0.2 eV (0.87 on average) were 58% off, and 86% had the right sign. So rev-vdW-DF2 missed our pass mark (0.2 eV and 25%, with differences under 50% off and 85% right in sign). RPBE met it. Trends between faces are barely tested. No measured case had a halogen, a precursor or a large ligand, or was on Mo or a silicide.", "In all 26 whole reactions that were checked against tabulated enthalpies (of metal halides, carbonyls and RuO₄), all four methods put the way from the gaseous precursor to the film too far uphill, by a mean 1.6 to 1.9 eV a molecule (47% to 57% of the mean size). Their spread doesn't show this error, and how it's shared among the steps is unknown.", "That check is of clean faces. Among spectators only two values were checked, water's binding among O on Ru and CO's barrier to burning among O on Rh (with 0.44 of a layer, against the measured 0.5), and the mean absolute error was 0.18 eV (20% of the mean size) in rev-vdW-DF2, 0.33 (37%) in r²SCAN+rVV10, 0.18 (21%) in optB88-vdW and 0.27 (30%) in RPBE. These are too few for a pass.", "A lower arrangement may exist. A fragment that is no step's reactant has seldom had such a start.", "Of 161 random states and tops on covered faces, a search twice as long from another seed found one lower by over 0.1 eV for 29 (18%), by 1.12 eV at most, and only a higher one for 25. It found one for 1 of the 2 that had none.", "In 14 random cases with no spin in the narrower cells, VASP's r²SCAN+rVV10 gave the saddles' heights over their two ends within 0.008 eV of this program's on average (1.0% of their mean size), and 0.04 eV at worst."], "outcome": "The top is a saddle that was converged on DFT's forces, with a negative curvature along its mode. DFT relaxations from its two sides gave the structures before and after it. Those could stop at 0.05 eV/Å, so either may be a shelf and no true minimum.", "top_above_the_reactants_eV": {"covered": {"rev-vdW-DF2": 2.27, "r²SCAN+rVV10": 2.29, "optB88-vdW": 2.41, "RPBE": 2.39, "range": "0.14 eV, 6% of their mean size (0.14 eV without RPBE)"}, "clean": {"rev-vdW-DF2": 0.71, "r²SCAN+rVV10": 0.68, "optB88-vdW": 0.87, "RPBE": 1.04}}, "top_above_the_free_molecule_eV": {"covered": {"rev-vdW-DF2": -1.37, "r²SCAN+rVV10": -1.38, "optB88-vdW": -1.14, "RPBE": 1.67, "range": "3.05 eV, 219% of their mean size (0.24 eV without RPBE)", "signs": "differ, but only by RPBE's"}, "clean": {"rev-vdW-DF2": -4.14, "r²SCAN+rVV10": -4.3, "optB88-vdW": -4.03, "RPBE": -1.39}}, "rise_of_the_top_from_the_clean_face_eV": {"rev-vdW-DF2": 2.78, "r²SCAN+rVV10": 2.92, "optB88-vdW": 2.89, "RPBE": 3.07, "range": "0.29 eV, 10% of their mean size (0.14 eV without RPBE)", "signs": "agree"}, "rates": {"about": "By transition-state theory, at kT/h over the highest in free energy of the top and the two sides, with no tunnelling, diffusion or count of equivalent paths. Where two fragments meet, a constant is per site, and is to be multiplied by both coverages. The adsorbate's atoms vibrate harmonically on a rigid slab, with imaginary modes and those under 50 cm⁻¹ raised to that, which understates the entropy of what is loosely bound. They leave out the layer's own vibrations and the entropy of its arrangements. The products apart have no energy here, so no rise to them is counted.", "°C": [200, 300, 400], "forward": {"rev-vdW-DF2_zero_point_change_to_the_top_eV": -0.16, "rev-vdW-DF2_prefactor_over_the_top_at_300_°C_per_s": "3.1e+12", "log10_rate_constant_per_s": {"rev-vdW-DF2": [-10.0, -6.0, -3.2], "r²SCAN+rVV10": [-10.2, -6.2, -3.4], "optB88-vdW": [-11.6, -7.3, -4.3], "RPBE": [-11.4, -7.2, -4.2], "range": [1.6, 1.3, 1.1], "range_without_RPBE": [1.6, 1.3, 1.1]}}, "from_the_gas": {"about": "Of an ideal gas that is trapped at every collision, and then either leaves or takes this step, on 15 sites a nm². It assumes a free way to where the path begins, which may be a ready hole in the layer, so the real chance may be orders of magnitude lower.", "collisions_per_site_and_s_at_10_Pa": [5300.0, 4800.0, 4500.0], "log10_chance_per_collision_if_the_way_in_is_free": {"rev-vdW-DF2": [0.0, 0.0, -0.7], "r²SCAN+rVV10": [0.0, 0.0, -0.6], "optB88-vdW": [0.0, -0.9, -2.3], "RPBE": [-28.7, -25.6, -23.4], "range": [28.7, 25.6, 22.8], "range_without_RPBE": [0.0, 0.9, 1.7]}}}, "in_rev-vdW-DF2": {"apart": {"Co(Me-amd)2*": "Co to 2 Co and 2 Si; N to 1 Co (×2); N to 1 Si", "H*": "H to 1 Co"}, "along_the_path": {"before": {"eV_against_the_top_on_the_structures_mesh": -0.53, "parting_C13–H16_Å": 1.11, "bonded": "Co to 1 Si; N to 1 Si (×2); N to 1 Co"}, "top": {"eV_against_the_top_on_the_structures_mesh": 0.0, "parting_C13–H16_Å": 1.59, "bonded": "Co to 1 Co and 1 Si; N to 1 Si (×2); C to 1 Co; H to 1 Co; N to 1 Co"}, "after": {"eV_against_the_top_on_the_structures_mesh": -0.76, "parting_C13–H16_Å": 2.27, "bonded": "Co to 2 Co and 1 Si; N to 1 Si (×2); C to 1 Co; H to 1 Co and 1 Si; N to 1 Co; Co to a spectator's H"}}, "at_the_top": {"bonds_to_the_slab_Å": {"Co1–Si(s)": [2.71], "Co1–Co(s)": [2.81], "N12–Si(s)": [1.96], "C13–Co(s)": [2.09], "H16–Co(s)": [1.51], "N21–Si(s)": [1.9], "N27–Co(s)": [1.93]}, "own_bonds_Å": {"Co1–N6": 1.92, "C2–N6": 1.45, "N6–C7": 1.3, "C7–C8": 1.49, "Co1–N12": 2.02, "C7–N12": 1.41, "N12–C13": 1.47, "Co1–N21": 2.03, "C17–N21": 1.47, "Co1–C22": 1.94, "N21–C22": 1.4, "C22–C23": 1.5, "Co1–N27": 2.02, "C22–N27": 1.38, "N27–C28": 1.47}, "bader_charge_e": -0.84, "bader_charges_e": {"Co1": 0.74, "C2": 0.34, "N6": -1.14, "C7": 0.94, "C8": 0.02, "N12": -1.27, "C13": 0.14, "C17": 0.31, "N21": -1.29, "C22": 0.69, "C23": 0.03, "N27": -1.03, "C28": 0.31}, "work_function_eV": {"the_layer_alone": 4.95, "with_it": 3.19}, "wavenumbers_cm-1": "814i 63 75 87 102 103 114 124 128 147 151 158 171 195 217 228 249 258 265 290 302 337 349 367 382 399 405 431 466 502 519 522 532 548 589 630 761 768 796 915 931 993 998 1014 1017 1081 1081 1088 1103 1106 1116 1125 1135 1147 1180 1254 1287 1337 1346 1363 1380 1389 1394 1405 1411 1414 1415 1423 1426 1431 1433 1449 1450 1458 1607 1940 2900 2906 2916 2918 2929 2935 2963 2967 2981 2982 2999 3008 3025 3027 3041 3056 3070", "to_the_nearest_spectators_Å": ["H19–H(l) 2.16", "H16–H(l) 2.22", "H10–H(l) 2.28"], "structure_Å": "Co1 0.00 0.00 1.89; C2 -1.42 2.10 3.76; H3 -1.49 1.61 4.74; H4 -2.37 1.94 3.22; H5 -1.30 3.19 3.91; N6 -0.34 1.54 2.98; C7 0.87 2.03 2.92; C8 1.49 3.14 3.69; H9 0.74 3.71 4.25; H10 2.02 3.82 3.00; H11 2.24 2.74 4.40; N12 1.55 1.30 1.92; C13 3.01 1.14 2.02; H14 3.51 2.11 2.14; H15 3.27 0.51 2.89; H16 3.56 -0.13 1.22; C17 -2.82 -1.12 2.77; H18 -2.69 -0.43 3.61; H19 -3.60 -0.73 2.11; H20 -3.14 -2.10 3.14; N21 -1.58 -1.27 1.99; C22 -0.45 -1.70 2.70; C23 -0.56 -2.20 4.11; H24 -0.97 -3.23 4.10; H25 0.42 -2.23 4.60; H26 -1.23 -1.57 4.71; N27 0.64 -1.91 1.89; C28 1.89 -2.26 2.59; H29 2.72 -2.17 1.89; H30 1.86 -3.31 2.93; H31 2.07 -1.60 3.46; Co(s) -0.16 0.34 -0.89; Si(s) -1.64 -1.20 0.09; Si(s) 1.39 1.90 0.06; Co(s) 3.66 0.82 0.06; Co(s) 0.54 -2.21 -0.01; H(l) -3.53 1.22 1.18; H(l) 5.30 1.00 0.43; H(l) 0.99 4.75 1.19"}}, "notes": ["Each method takes the free molecule at its own lowest spin, with 1 unpaired electron in rev-vdW-DF2, but 3 in r²SCAN+rVV10. On the surface they all began from rev-vdW-DF2's spin, so one that favours another may bind it too weakly, by up to several tenths of an eV.", "The two faces' tops are bound in unlike ways, so their difference includes a change of path."], "doubts": ["The barrier to getting through the layer from the gas has no estimate here, and may be what limits this step.", "Some of these results are doubtful; see the notes after them."], "notes_on_the_results": {"doubts": ["Co(Me-amd)2* on the clean face has a moment, but r²SCAN+rVV10 would make the whole slab a magnet. So that method ran without spin, and its energy includes rev-vdW-DF2's change with spin, of -0.06 eV.", "The clean face's top has a moment, but r²SCAN+rVV10 would make the whole slab a magnet. So that method ran without spin, and its energy includes rev-vdW-DF2's change with spin, of -0.00 eV."]}, "run_times": ["a search for a fragment's layers with the learned potential PET-MAD (165 atoms): 6,448 s on 16 vCPUs (Intel Xeon).", "anneals by molecular dynamics, and relaxations with a learned potential, and not DFT (144 atoms): 47 s on one shared H100.", "relaxations with a learned potential, and not DFT (144 atoms): 1 s on one shared H100.", "rev-vdW-DF2 relaxation of a slab in our DFT code, 4 runs (144 atoms): 123 to 362 s each on 16 vCPUs (AMD EPYC, Intel Xeon).", "rev-vdW-DF2 single point on a slab in our DFT code, with a search for lower electronic states, 4 runs (144 to 175 atoms): 69 to 3,950 s each on 16 vCPUs (AMD EPYC, Intel Xeon).", "a search for a fragment's poses with the learned potential PET-MAD (159 atoms): 3,220 s on 16 vCPUs (AMD EPYC).", "a search for a step's saddles with the learned potential PET-MAD, 4 runs (159 to 175 atoms): 973 to 4,258 s each on 16 vCPUs (AMD EPYC, Intel Xeon).", "a search for a fragment's poses among spectators with the learned potential PET-MAD (175 atoms): 2,080 s on 16 vCPUs (AMD EPYC).", "rev-vdW-DF2 search for a saddle and its ends in our DFT code, with the learned potential PET-MAD choosing the steps, 3 runs (175 atoms): 1,993 to 7,062 s each on 16 vCPUs (AMD EPYC 9755, Intel Xeon).", "r²SCAN+rVV10 single point on a slab in our DFT code, with a search for lower electronic states, 2 runs (144 to 175 atoms): 339 to 653 s each on 16 vCPUs (Intel Xeon).", "optB88-vdW single point on a slab in our DFT code, with a search for lower electronic states, 2 runs (144 to 175 atoms): 48 to 94 s each on 16 vCPUs (AMD EPYC, Intel Xeon).", "RPBE single point on a slab in our DFT code, with a search for lower electronic states, 2 runs (144 to 175 atoms): 45 to 47 s each on 16 vCPUs (AMD EPYC).", "rev-vdW-DF2 force constants of an adsorbate by finite differences in our DFT code, 6 runs (175 atoms): 963 to 3,383 s each on 16 vCPUs (AMD EPYC, Intel Xeon)."]}